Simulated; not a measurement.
{"formula": "Mg2TiFeRh4", "space_group": "P4/mmm", "property": "magnetic ground state among collinear orders", "method": {"name": "r²SCAN", "program": "dft", "known_error": "On metals of V to Ni other than oxides and halides in our tests, it told rightly whether a magnet has a net moment or is an antiferromagnet in 82 of 96, made strong magnets' net moments 14% too large on average, and gave moments to 13 of 22 that have no magnetic order. Its competing phases and elements may have used any of our builds. Put on one zero, their energies agreed within 0.13 meV per atom in nine of ten, but about one magnetic run in fifty ended in another state."}, "notes": ["The moments are spins alone, and a site's is that within a sphere whose radius is about 0.4 of its atom's shortest bond.", "A label such as Mg1 counts that element's sites, in the structure's order.", "The polarisation is averaged over about 0.1 eV.", "Moments that are too large can reverse the polarisation's sign, as they do in iron.", "r²SCAN puts the magnetic metals Cr, Fe and Co too low in energy beside many of their compounds, so one that has been made can seem unstable, most of all where that element is among its competing phases.", "In our tests r²SCAN made most magnetic metals' net moments too large, a few by over half. A weak moment can be several times too large, and even a large one may not be real."], "caution": "Some of these results are doubtful; see the notes after them.", "structure": {"cell": {"a": 4.307, "c": 6.107}, "sites": [["Mg", "1a", 0, 0, 0], ["Mg", "1d", 0.5, 0.5, 0.5], ["Ti", "1b", 0, 0, 0.5], ["Fe", "1c", 0.5, 0.5, 0], ["Rh", "4i", 0, 0.5, 0.2482]], "relaxed_in": "r²SCAN", "starting_structure": "a calculated one from the Open Quantum Materials Database"}, "values": {"magnetic_order": "ferromagnetic", "kind_of_order_is_decided_in_this_method": true, "net_moment_μB_per_formula_unit": 4.24, "magnetisation_T": 0.44, "site_moments_μB": {"Mg1": -0.04, "Ti": -0.25, "Fe": 3.47, "Rh": 0.38}, "spin_polarisation_at_fermi_level_percent": 11, "list_of_orders": [{"order": "parallel spins", "energy_meV_per_magnetic_atom": 0}, {"order": "spins opposed in none of the Fe–Fe pairs at 4.31 Å and half at 6.11 Å", "energy_meV_per_magnetic_atom": 58}, {"order": "spins opposed in none of the Fe–Fe pairs at 4.31 Å and all at 6.11 Å", "energy_meV_per_magnetic_atom": 96}, {"order": "spins opposed in half of the Fe–Fe pairs at 4.31 Å and none at 6.11 Å", "energy_meV_per_magnetic_atom": 162}, {"order": "spins opposed in all of the Fe–Fe pairs at 4.31 Å and none at 6.11 Å", "energy_meV_per_magnetic_atom": 166}]}, "ground_state": {"method": "r²SCAN", "program": "dft", "energy_above_hull_meV_per_atom": 14}, "notes_on_the_results": {"notes": ["By their coarse meshes of k-points, the list's energies can be several meV off.", "The opposed moments on Ti are too small to count in the order's name, and over 0.5 μB they would make it ferrimagnetic.", "This is the lowest state found from nine collinear starts. The list's distances and energies, per Fe, are from rougher runs with fewer k-points, on the structure relaxed from parallel spins. With the two compared states relaxed and with the full k-points, the best other state of short period (spins opposed in none of the pairs at 4.31 Å and all at 6.11 Å) lies 90 meV per Fe higher. An order that turns over less often, as with two layers up and two down, or unevenly, as with one spin in four, lies closer to parallel spins, at +58 meV per Fe in the rougher runs, but isn't counted as the best other state. The list leaves out further states, from +198 up."]}}